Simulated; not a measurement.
{"formula": "C10H10BCl3CuF4N2S2", "space_group": "P-1", "property": "relaxed structure and formation energy", "method": {"name": "r²SCAN+rVV10", "program": "dft", "known_error": "On molecular and organic crystals with hydrogen in our tests, none with a Hubbard U, it put 14 formation energies 0.1 eV per atom below their measured enthalpies, and made volumes 5% too small, on average. Its competing phases and elements may have used any of our builds. Put on one zero, their energies agreed within 0.13 meV per atom in nine of ten, but about one magnetic run in fifty ended in another state."}, "notes": ["The hull is built from a list of measured and predicted phases of these elements, in the same method. Most of those were relaxed by a learned potential and then loosely by DFT, which in a few left the potential's cell as it was.", "In our tests the cohesive energies of 22 transition metals missed by 0.4 eV per atom on average, and a compound carries its elements' errors in proportion.", "The formation energy leaves out zero-point energy, which matters with so much hydrogen, and in our tests those of compounds rich in N–H bonds lay 0.06 to 0.19 eV per atom below their measured enthalpies.", "An organic compound can lie far above the hull and still keep, since its bonds change only over high barriers.", "The groups are judged by their atoms' distances, and leave out bonds to metals.", "A label such as N1 counts that element's sites, in the structure's order.", "Our list of phases has no other structure of this formula, so none was compared.", "r²SCAN binds monovalent Cu in halides too weakly against divalent Cu and the metal, by 0.3 to 0.5 eV for each Cu atom in our tests against measurement. So it makes the real CuCl, CuBr and CuI unstable, and halides with less Cu too stable.", "Without a U, the gap in r²SCAN+rVV10 of a compound with moments on an open d shell can be several times too narrow.", "r²SCAN+rVV10 can choose the wrong magnetic order, or give one to a crystal that really has none."], "structure": {"cell": {"a": 5.889, "b": 9.765, "c": 14.108, "alpha": 94.8, "beta": 94.57, "gamma": 99.43}, "sites": [["N", "2i", 0.128, 0.1839, 0.1154], ["N", "2i", 0.1977, 0.6633, 0.4328], ["H", "2i", 0.0161, 0.0546, 0.6205], ["H", "2i", 0.0293, 0.3697, 0.1606], ["H", "2i", 0.0643, 0.4544, 0.3944], ["H", "2i", 0.0816, 0.1399, 0.8424], ["H", "2i", 0.2237, -0.0048, 0.0732], ["H", "2i", 0.2841, 0.4923, 0.6997], ["H", "2i", 0.2593, 0.2359, 0.0814], ["H", "2i", 0.2917, 0.7496, 0.7518], ["H", "2i", 0.3173, 0.8735, 0.4698], ["H", "2i", 0.3405, 0.6392, 0.4702], ["Cu", "2i", 0.2754, 0.5848, 0.988], ["B", "2i", 0.2897, 0.2379, 0.4088], ["C", "2i", 0.0053, 0.1641, 0.6204], ["C", "2i", 0.0081, 0.7423, 0.8374], ["C", "2i", 0.0358, 0.56, 0.3876], ["C", "2i", 0.0635, 0.0275, 0.839], ["C", "2i", 0.1041, 0.045, 0.113], ["C", "2i", 0.154, 0.409, 0.6635], ["C", "2i", 0.176, 0.2686, 0.6687], ["C", "2i", 0.1801, 0.8088, 0.7891], ["C", "2i", 0.1799, 0.7984, 0.4303], ["C", "2i", 0.2062, 0.9536, 0.7884], ["S", "2i", 0.4148, 0.2385, 0.7414], ["S", "2i", 0.4145, 0.0299, 0.7171], ["Cl", "2i", 0.0204, 0.383, 0.9216], ["Cl", "2i", 0.4514, 0.8081, 0.0205], ["Cl", "2i", 0.4825, 0.4618, 0.1222], ["F", "2i", 0.0507, 0.2344, 0.4007], ["F", "2i", 0.3432, 0.1265, 0.4575], ["F", "2i", 0.3724, 0.2343, 0.3192], ["F", "2i", 0.3968, 0.3654, 0.4629]], "relaxed_in": "r²SCAN+rVV10", "before_relaxation": {"source": "a measured one from the Crystallography Open Database", "space_group": "P-1", "cell": {"a": 5.91, "b": 9.984, "c": 14.394, "alpha": 95.05, "beta": 93.76, "gamma": 99.54}, "sites": [["N", "2i", 0.1375, 0.1813, 0.1151], ["N", "2i", 0.1989, 0.6705, 0.43], ["H", "2i", 0.014, 0.0705, 0.6266], ["H", "2i", 0.0191, 0.3467, 0.1628], ["H", "2i", 0.0639, 0.4783, 0.3877], ["H", "2i", 0.0678, 0.1239, 0.8471], ["H", "2i", 0.219, 0.0012, 0.0764], ["H", "2i", 0.2453, 0.4746, 0.7019], ["H", "2i", 0.2465, 0.227, 0.0857], ["H", "2i", 0.2697, 0.7679, 0.7579], ["H", "2i", 0.2879, 0.8716, 0.4626], ["H", "2i", 0.317, 0.6501, 0.4629], ["Cu", "2i", 0.2733, 0.5834, 0.9886], ["B", "2i", 0.3027, 0.2425, 0.4079], ["C", "2i", 0.0006, 0.1637, 0.6244], ["C", "2i", 0.0006, 0.7497, 0.8379], ["C", "2i", 0.0455, 0.5704, 0.3837], ["C", "2i", 0.0504, 0.0272, 0.8435], ["C", "2i", 0.1174, 0.0466, 0.1109], ["C", "2i", 0.137, 0.4022, 0.6691], ["C", "2i", 0.165, 0.2668, 0.6749], ["C", "2i", 0.1699, 0.8167, 0.7909], ["C", "2i", 0.1778, 0.8021, 0.4277], ["C", "2i", 0.1944, 0.9583, 0.792], ["S", "2i", 0.3978, 0.2395, 0.7479], ["S", "2i", 0.4044, 0.0367, 0.7229], ["Cl", "2i", 0.0219, 0.3873, 0.9214], ["Cl", "2i", 0.4431, 0.8033, 0.0195], ["Cl", "2i", 0.4785, 0.46, 0.1187], ["F", "2i", 0.0693, 0.2457, 0.4016], ["F", "2i", 0.3475, 0.1331, 0.4549], ["F", "2i", 0.3786, 0.2344, 0.3208], ["F", "2i", 0.4129, 0.362, 0.4601]]}}, "values": {"formation_energy_eV_per_atom": -0.633, "energy_above_hull_meV_per_atom": 172, "cohesive_energy_eV_per_atom": 4.7, "band_gap_eV": 1.33, "gap_is_direct": false, "least_direct_gap_eV": 1.34, "density_g_per_cm3": 2.0, "volume_Å3_per_atom": 12.03, "magnetic_order": "antiferromagnetic", "kind_of_order_is_decided_in_this_method": true, "net_moment_μB_per_formula_unit": 0.0, "covalent_groups_of_non_metals_per_formula_unit": {"C10H10N2S2": 1, "BF4": 1}, "dimensions_of_bonding": 1, "is_polar": false, "nearest_neighbours_Å": {"N–H": 1.03, "H–C": 1.08, "C–C": 1.37, "B–F": 1.39, "C–S": 1.75, "Cu–Cl": 2.25}, "neighbours": {"N1 and N2": "1 H at 1.03 Å and 2 C at 1.34 to 1.35 Å (C–N–C 122 to 123°)", "H1, H2, H3, H4, H5, H6, H8 and H9": "1 C at 1.08 Å", "H7": "1 N at 1.03 Å, facing 1 Cl at 2.38 Å (N–H···Cl 129°)", "H10": "1 N at 1.03 Å, facing 1 F at 1.76 Å (N–H···F 168°)", "Cu": "5 Cl (4 at 2.25 to 2.35 and 1 at 2.65 Å) [CuCl₅ square pyramid]", "B": "4 F (1 at 1.39, 2 at 1.40 and 1 at 1.43 Å)", "C1, C4, C6 and C8": "1 H at 1.08 Å and 2 C at 1.37 to 1.41 Å (C–C–C 119°)", "C2, C3, C5 and C9": "1 H at 1.08 Å, 1 N at 1.34 to 1.35 Å and 1 C at 1.37 to 1.38 Å (N–C–C 120°)", "C7 and C10": "2 C at 1.39 to 1.41 Å (119 to 120° apart) and 1 S at 1.75 to 1.76 Å", "S1 and S2": "1 C at 1.75 to 1.76 Å and 1 S at 2.04 Å (C–S–S 104 to 105°)", "Cl1": "2 Cu at 2.29 and 2.35 Å (96° apart)", "Cl2": "1 Cu at 2.25 Å", "Cl3": "2 Cu at 2.26 and 2.65 Å (86° apart)", "F1, F2, F3 and F4": "1 B at 1.39 to 1.43 Å"}, "shortest_distances_of_other_pairs_Å": {"Cu–Cu": 3.35}, "lowest_mixture_of_other_formulas": [{"formula": "NH4BF4", "space_group": "Pnma", "share_of_atoms": 0.303, "formation_energy_eV_per_atom": -1.911, "structure_is_from": "the Materials Project"}, {"formula": "C", "share_of_atoms": 0.303}, {"formula": "NH4(HCl)3Cl", "space_group": "R3c", "share_of_atoms": 0.242, "formation_energy_eV_per_atom": -0.674, "structure_is_by_analogy": true}, {"formula": "CuS2", "space_group": "Pnnm", "share_of_atoms": 0.091, "formation_energy_eV_per_atom": -0.214, "structure_is_from": "the Materials Project"}, {"formula": "NH4Cl", "space_group": "P-43m", "share_of_atoms": 0.061, "formation_energy_eV_per_atom": -0.706, "structure_is_from": "the Materials Project"}], "energy_above_that_mixture_meV_per_atom": 172}, "measured": ["Measured at 150 K: a = 5.910 Å, b = 9.984 Å, c = 14.394 Å, α = 95.05°, β = 93.76° and γ = 99.54° (Blake et al., Acta Crystallographica C, 1999; COD 2008908). The relaxed volume is 4.5% smaller. In the measured cell, the relaxed fractional coordinates put every atom but H within 0.15 Å of its measured place, and every H within 0.28 Å. A measured place of H is often rough, above all where it was found with X-rays, which hardly see H and put it too near the atom that it is bonded to."], "notes_on_the_results": {"notes": ["DFT reaches this structure both by itself and after a learned potential has taken the relaxation's first steps. No distortion of lower symmetry was looked for, except any that an order of spins or orbitals brings, so the crystal may be unstable against one.", "Through its 5 Cl, Cu shares edges with 2 Cu. Through its 4 F, B shares no corner. That count leaves out N, C and S.", "The strongest bonds, judged by their lengths, form chains and separate C₁₀H₁₀N₂S₂ and BF₄ groups, and the shortest contact between those is H–F at 1.76 Å. Between atoms other than H it is N–F at 2.77 Å.", "The formation energy is relative to N₂ molecules, H₂ molecules, fcc Cu, α-rhombohedral B, graphite, orthorhombic S₈, Cl₂ molecules and F₂ molecules.", "The band gap is indirect, from the zone-boundary point k = (0, 0, 0.5) to the zone-boundary point k = (−0.5, 0.5, 0.5). The least direct gap lies at the zone-boundary point k = (−0.5, 0.5, 0.5). Here k is in the reciprocal axes of the conventional cell."]}, "run_times": {"relaxation_and_ground_state": ["The learned potential PET-MAD, first guess at the structure, which DFT may not use (66 atoms): 38 s on 4 vCPUs (AMD EPYC).", "r²SCAN+rVV10 single point, 23 runs: from 9 s (66 atoms, 12 k-points, light settings) to 30 s (132 atoms, 8 k-points, spin-polarised, light settings) on 16 vCPUs, summing to 8.5 min.", "r²SCAN+rVV10 relaxation, 5 runs (66 atoms, spin-polarised): from 69 s (12 k-points, 11 steps) to 2.6 min (56 k-points, 2 steps) on 16 vCPUs (AMD EPYC), summing to 9.4 min.", "r²SCAN+rVV10 single point with band energies, 2 runs (66 atoms, 56 k-points, spin-polarised): 4.1 min (bands at 59 k-points) and 5.0 min (bands at 89 k-points) on 16 vCPUs (AMD EPYC).", "Together these used 7.2 vCPU-hours."]}}